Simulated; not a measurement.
{"material": "MgRh on Si(111)", "family": "metallic compounds on silicon and germanium", "design": {"semiconductor": "Si", "face": "(111)", "contact": "MgRh"}, "name": "MgRh on Si(111)", "semiconductor": "Si", "semiconductor_face": "(111)", "contact": "MgRh", "contact_structure": "relaxed from COD 1539836", "contact_space_group": "Pm-3m", "spin": "none, so any magnetic order is left out", "terminating_element": null, "segregated_element": null, "method": "Periodic cells of alternating semiconductor and contact, each with two interfaces and its own orientation of the contact, which takes the strain. The learned potential PET-MAD chose each cell's endings and arrangement. Our DFT code then relaxed all but the semiconductor's middle in r²SCAN (PAW, 480 eV). A barrier joins r²SCAN's Fermi level to the bulk's HSE06 band edges through the electrostatic potential in that middle, with spin–orbit coupling in the valence edge. It and the interface energy are means of the cell's two interfaces. The interface energy is against the bulk semiconductor and the strained contact, whose strain energy is the learned potential's, at the chemical potentials given, which are in the middle of any range that is left free, and against the pure element for any added atoms. That with no reservoir has each cell at the potentials that favour it least, of those that the two crystals allow. A relaxation has settled once its forces are under 0.12 eV/Å and the next step promises under 0.03 eV, or once they are under 0.35 eV/Å and two steps have gained under 0.03 eV.", "check_against_measurements": {"summary": "This method failed its comparison with measurements on such contacts. Against published barriers of 12 compound contacts on Si and Ge, half of them sputtered nitrides and most with one reading, it was 0.30 eV off (root mean square). The difference between two contacts was 0.36 eV off, which is worse than the 0.26 eV of predicting none, and had the right sign in only 7 of 18 pairs that differ by 0.2 eV or more. Three of the nitrides, including the worst miss, had an amorphous layer at the interface, which the calculation lacks, but it fails without them too. SiGe and interface energies are unchecked. So these values are this method's, and aren't known to be a real contact's.", "properties": {}}, "notes": ["every interface is clean and at 0 K; the search lets the outer 3 to 4 Å of each crystal mix, which for a reactive metal can take up most or all of the contact, as that may be only 11 Å thick", "the search is short and can miss the lowest arrangement, and the barriers have no image lowering or band bending", "the k-mesh is shifted to leave out the zone's centre, so states at a band's very edge aren't sampled; a negative barrier means that the Fermi level lies in the band, and its size is rough", "VASP supplied the band edges' small steps from the k-mesh to the true extrema, and the spin–orbit shift"], "caution": "Some of these results are doubtful; see the notes after them.", "electron_barrier_eV": 0.44, "hole_barrier_eV": 0.68, "hse06_band_gap_eV": 1.12, "interface_energy_J_per_m2": -0.85, "interface_energy_with_no_reservoir_J_per_m2": -0.48, "values_are": "means over the cells", "cells_without_a_result": 0, "barrier_standard_error_eV": 0.14, "barrier_standard_error_is": "from the 0.14 eV by which such a contact's cells usually scatter", "chemical_potentials_against_the_elements_eV": {"Si": 0.0, "Mg": -0.47, "Rh": -0.47}, "cells": [{"contact_face": "(111)", "contact_strains_percent": [1.6, 1.6], "area_angstrom2": 51.3, "formula": "Mg22Rh27Si62", "electron_barrier_eV": 0.44, "hole_barrier_eV": 0.68, "interface_energy_J_per_m2": -0.85, "rough_electron_barriers_at_the_semiconductors_upper_and_lower_faces_from_the_field_in_its_middle_eV": [0.36, 0.53], "depth_of_the_deepest_atom_whose_bonding_differs_from_the_bulks_angstrom": 3.9, "k_mesh": [4, 4, 1], "largest_force_eV_per_angstrom": 0.112, "relaxation_settled": true, "thickest_mixed_layer_angstrom": 2.0, "contact_atoms": 49, "contact_atoms_over_3.6_angstrom_from_the_semiconductors": 27, "structure_from_the_learned_potential": {"lattice_angstrom": [[7.693, 0.0, 0.0], [-3.846, 6.662, 0.0], [-0.541, 2.644, 37.613]], "species": ["Mg", "Mg", "Mg", "Rh", "Rh", "Rh", "Mg", "Mg", "Mg", "Rh", "Si", "Si", "Rh", "Rh", "Si", "Si", "Si", "Si", "Si", "Rh", "Rh", "Si", "Si", "Si", "Si", "Si", "Si", "Si", "Si", "Si", "Si", "Si", "Si", "Si", "Si", "Si", "Si", "Si", "Si", "Si", "Si", "Si", "Si", "Si", "Si", "Si", "Si", "Si", "Si", "Si", "Si", "Si", "Si", "Si", "Si", "Si", "Si", "Si", "Si", "Si", "Si", "Si", "Si", "Si", "Si", "Si", "Si", "Si", "Si", "Rh", "Si", "Si", "Si", "Mg", "Si", "Si", "Si", "Si", "Rh", "Rh", "Rh", "Mg", "Mg", "Mg", "Rh", "Rh", "Rh", "Mg", "Mg", "Mg", "Rh", "Rh", "Rh", "Mg", "Mg", "Mg", "Rh", "Rh", "Rh", "Mg", "Mg", "Mg", "Rh", "Rh", "Rh", "Mg", "Mg", "Mg", "Rh", "Rh", "Rh"], "cartesian_positions_angstrom": [[2.396, 3.514, -15.25], [-1.451, 5.751, -15.186], [6.259, 1.292, -15.174], [4.942, 3.528, -14.324], [1.125, 5.712, -14.316], [1.146, 1.337, -14.188], [3.703, 1.245, -13.536], [3.735, 5.824, -13.37], [-0.233, 3.462, -13.372], [2.354, 3.577, -12.478], [4.729, 3.488, -12.114], [1.21, 5.686, -12.076], [5.889, 1.339, -11.925], [-1.27, 5.623, -11.94], [1.496, 1.208, -11.913], [3.84, 0.611, -10.607], [7.51, 0.278, -10.597], [-1.211, 3.412, -10.516], [2.642, 2.763, -10.337], [4.186, 4.621, -10.163], [0.868, 4.428, -10.125], [0.028, 6.641, -8.329], [5.664, 3.333, -8.281], [3.811, 6.679, -8.263], [1.854, 3.256, -8.125], [-0.096, 4.428, -7.519], [3.754, 4.443, -7.461], [5.727, 1.11, -7.461], [1.923, 1.017, -7.449], [1.923, 1.11, -5.104], [0.0, 4.442, -5.104], [5.77, 1.11, -5.104], [3.846, 4.442, -5.104], [3.846, 2.221, -4.318], [1.923, 5.552, -4.318], [0.0, 2.221, -4.318], [-1.923, 5.552, -4.318], [3.846, 2.221, -1.963], [1.923, 5.552, -1.963], [0.0, 2.221, -1.963], [-1.923, 5.552, -1.963], [-1.923, 3.331, -1.178], [-3.846, 6.662, -1.178], [1.923, 3.331, -1.178], [0.0, 6.662, -1.178], [-1.923, 3.331, 1.178], [-3.846, 6.662, 1.178], [1.923, 3.331, 1.178], [0.0, 6.662, 1.178], [0.0, 4.442, 1.963], [1.923, 1.11, 1.963], [3.846, 4.442, 1.963], [5.77, 1.11, 1.963], [0.0, 4.442, 4.318], [1.923, 1.11, 4.318], [3.846, 4.442, 4.318], [5.77, 1.11, 4.318], [1.923, 5.552, 5.104], [3.846, 2.221, 5.104], [-1.923, 5.552, 5.104], [0.0, 2.221, 5.104], [-0.006, 2.226, 7.396], [1.947, 5.593, 7.474], [3.801, 2.194, 7.5], [-1.891, 5.521, 7.519], [0.055, 0.038, 8.202], [5.756, 3.25, 8.305], [1.891, 3.381, 8.264], [0.029, 6.629, 8.356], [-1.176, 4.599, 10.27], [0.699, 3.125, 10.342], [0.088, 0.748, 10.428], [5.824, 2.14, 10.478], [3.414, 3.957, 10.66], [0.198, 6.56, 10.738], [1.871, 1.736, 12.076], [2.018, 6.015, 12.116], [-2.025, 3.947, 12.274], [4.306, 1.763, 12.25], [-3.286, 6.114, 12.296], [0.658, 3.995, 12.5], [-0.713, 1.711, 13.525], [-0.697, 6.17, 13.563], [3.153, 3.921, 13.668], [1.841, 1.705, 14.351], [1.869, 6.18, 14.375], [-1.967, 3.936, 14.481], [0.605, 3.94, 15.353], [4.411, 1.707, 15.321], [-3.268, 6.172, 15.322], [3.163, 3.941, 16.238], [-0.704, 6.158, 16.193], [-0.707, 1.72, 16.177], [1.857, 1.718, 17.12], [-1.969, 3.938, 17.179], [1.862, 6.168, 17.119], [-3.267, 6.163, 17.964], [4.425, 1.716, 17.967], [0.594, 3.947, 17.996], [3.155, 3.939, 18.875], [-0.705, 6.165, 18.884], [-0.698, 1.725, 18.877], [1.864, 1.731, 19.771], [-1.975, 3.942, 19.796], [1.863, 6.157, 19.75], [-3.263, 6.176, 20.584], [4.433, 1.711, 20.591], [0.581, 3.944, 20.645], [3.168, 3.932, 21.512], [-0.72, 6.167, 21.586], [-0.694, 1.734, 21.584]]}, "structure_relaxed_in_r2scan": {"lattice_angstrom": [[7.693, 0.0, 0.0], [-3.846, 6.662, 0.0], [-0.551, 2.646, 37.605]], "species": ["Mg", "Mg", "Mg", "Rh", "Rh", "Rh", "Mg", "Mg", "Mg", "Rh", "Si", "Si", "Rh", "Rh", "Si", "Si", "Si", "Si", "Si", "Rh", "Rh", "Si", "Si", "Si", "Si", "Si", "Si", "Si", "Si", "Si", "Si", "Si", "Si", "Si", "Si", "Si", "Si", "Si", "Si", "Si", "Si", "Si", "Si", "Si", "Si", "Si", "Si", "Si", "Si", "Si", "Si", "Si", "Si", "Si", "Si", "Si", "Si", "Si", "Si", "Si", "Si", "Si", "Si", "Si", "Si", "Si", "Si", "Si", "Si", "Rh", "Si", "Si", "Si", "Mg", "Si", "Si", "Si", "Si", "Rh", "Rh", "Rh", "Mg", "Mg", "Mg", "Rh", "Rh", "Rh", "Mg", "Mg", "Mg", "Rh", "Rh", "Rh", "Mg", "Mg", "Mg", "Rh", "Rh", "Rh", "Mg", "Mg", "Mg", "Rh", "Rh", "Rh", "Mg", "Mg", "Mg", "Rh", "Rh", "Rh"], "cartesian_positions_angstrom": [[2.395, 3.502, -15.241], [-1.438, 5.751, -15.163], [6.262, 1.289, -15.16], [4.939, 3.535, -14.334], [1.15, 5.709, -14.318], [1.131, 1.348, -14.159], [3.709, 1.237, -13.536], [3.749, 5.821, -13.383], [-0.232, 3.475, -13.367], [2.367, 3.61, -12.484], [4.716, 3.464, -12.126], [1.208, 5.697, -12.084], [5.93, 1.322, -11.957], [-1.264, 5.631, -11.933], [1.516, 1.214, -11.894], [3.86, 0.626, -10.604], [7.56, 0.247, -10.603], [-1.203, 3.398, -10.532], [2.62, 2.758, -10.352], [4.246, 4.583, -10.132], [0.844, 4.434, -10.138], [0.036, 6.616, -8.328], [5.656, 3.319, -8.286], [3.805, 6.636, -8.265], [1.815, 3.234, -8.138], [-0.114, 4.402, -7.49], [3.727, 4.401, -7.461], [5.728, 1.102, -7.462], [1.916, 0.994, -7.458], [1.923, 1.11, -5.104], [0.0, 4.442, -5.104], [5.77, 1.11, -5.104], [3.846, 4.442, -5.104], [3.846, 2.221, -4.318], [1.923, 5.552, -4.318], [0.0, 2.221, -4.318], [-1.923, 5.552, -4.318], [3.846, 2.221, -1.963], [1.923, 5.552, -1.963], [0.0, 2.221, -1.963], [-1.923, 5.552, -1.963], [-1.923, 3.331, -1.178], [-3.846, 6.662, -1.178], [1.923, 3.331, -1.178], [0.0, 6.662, -1.178], [-1.923, 3.331, 1.178], [-3.846, 6.662, 1.178], [1.923, 3.331, 1.178], [0.0, 6.662, 1.178], [0.0, 4.442, 1.963], [1.923, 1.11, 1.963], [3.846, 4.442, 1.963], [5.77, 1.11, 1.963], [0.0, 4.442, 4.318], [1.923, 1.11, 4.318], [3.846, 4.442, 4.318], [5.77, 1.11, 4.318], [1.923, 5.552, 5.104], [3.846, 2.221, 5.104], [-1.923, 5.552, 5.104], [0.0, 2.221, 5.104], [0.006, 2.249, 7.395], [1.962, 5.605, 7.477], [3.814, 2.203, 7.491], [-1.896, 5.516, 7.518], [0.069, 0.064, 8.206], [5.776, 3.252, 8.338], [1.896, 3.385, 8.276], [0.029, 6.641, 8.328], [-1.11, 4.66, 10.284], [0.703, 3.117, 10.383], [0.108, 0.723, 10.447], [5.846, 2.123, 10.487], [3.435, 3.942, 10.682], [0.306, 6.677, 10.69], [1.87, 1.713, 12.08], [2.009, 5.922, 12.101], [-1.998, 3.95, 12.269], [4.284, 1.835, 12.287], [-3.304, 6.068, 12.314], [0.639, 3.939, 12.55], [-0.734, 1.689, 13.527], [-0.698, 6.172, 13.536], [3.142, 3.922, 13.691], [1.829, 1.7, 14.349], [1.847, 6.179, 14.355], [-1.976, 3.933, 14.476], [0.596, 3.944, 15.353], [4.403, 1.708, 15.309], [-3.279, 6.17, 15.306], [3.151, 3.942, 16.248], [-0.709, 6.16, 16.18], [-0.716, 1.736, 16.164], [1.853, 1.715, 17.118], [-1.974, 3.951, 17.173], [1.856, 6.178, 17.108], [-3.282, 6.164, 17.947], [4.422, 1.722, 17.951], [0.591, 3.946, 17.996], [3.145, 3.936, 18.874], [-0.714, 6.163, 18.878], [-0.707, 1.722, 18.868], [1.85, 1.721, 19.774], [-1.99, 3.925, 19.8], [1.86, 6.154, 19.748], [-3.273, 6.162, 20.572], [4.42, 1.695, 20.586], [0.567, 3.941, 20.647], [3.161, 3.92, 21.504], [-0.735, 6.161, 21.584], [-0.693, 1.725, 21.574]]}}], "notes_on_the_results": {"notes": ["in its cell the two crystals have mixed, so the interface isn't abrupt: the barrier there is that of the mixed layer found, and not of the contact's own crystal and face, and the interface energy includes the heat of that reaction, as far as this thin cell and short search let it go", "the search could add or remove atoms at the chemical potentials given, as if from a reservoir, and the interface energy includes what that gained; had the two crystals been their only source, with pure elements left over, the same cells would give −0.48 J/m², or less if those elements reacted in turn"]}, "run_times": ["structure search with the learned potential PET-MAD (111 atoms): 585 s on 16 vCPUs (AMD EPYC).", "r²SCAN relaxation in our DFT code (111 atoms): 137 s on 16 vCPUs (Intel Xeon).", "r²SCAN single point in our DFT code (111 atoms): 254 s on 16 vCPUs (AMD EPYC)."]}